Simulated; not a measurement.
{"formula": "V2Mo13", "space_group": "P-1", "property": "Bader charges", "method": {"name": "r²SCAN, with Bader's analysis of the density", "program": "our DFT code", "known_error": "In our tests on over 100 crystals, our DFT code's and VASP's mean charges of an element differed by 0.01 e in the median, and by about 0.3 e at most, in perchlorates, where our DFT code's match a calculation with all the electrons."}, "notes": ["Sites are numbered by element in the order of the structure's list, and are given only where an element's atoms differ by 0.05 e or more.", "A Bader charge is not an oxidation state: in a salt it's usually smaller, and in an alloy it also counts how the atoms share the space.", "Our own script averages the atoms' charges, and gives any maximum of the density on a bond between two like atoms of a non-metal or metalloid to those atoms.", "Electrons between the atoms, as in an electride, count as an atom's unless the density has a maximum there."], "values": {"mean_charges_e": {"V": 0.74, "Mo": -0.11}, "charges_of_unlike_sites_e": {"Mo1": -0.05, "Mo2": -0.14, "Mo3": -0.15, "Mo4": -0.03, "Mo5": -0.18, "Mo6": -0.13, "Mo7": -0.07}, "mean_basin_volumes_Å3": {"V": 10.8, "Mo": 16.0}}, "structure": {"cell": {"a": 5.189, "b": 6.992, "c": 6.997, "alpha": 66.42, "beta": 82.24, "gamma": 82.14}, "sites": [["V", "2i", 0.1321, 0.4665, 0.802], ["Mo", "1a", 0, 0, 0], ["Mo", "2i", 0.0655, 0.7312, 0.4012], ["Mo", "2i", 0.1987, 0.2025, 0.1981], ["Mo", "2i", 0.2657, 0.9313, 0.6004], ["Mo", "2i", 0.332, 0.6645, 0.001], ["Mo", "2i", 0.3991, 0.4011, 0.3999], ["Mo", "2i", 0.4657, 0.1346, 0.8003]], "relaxed_in": "r²SCAN", "starting_structure": "a calculated one from the Open Quantum Materials Database"}, "ground_state": {"method": "r²SCAN", "program": "our DFT code", "energy_above_hull_meV_per_atom": 1, "magnetic_order": "none"}, "run_times": {"this_property": ["Our DFT code, r²SCAN single point with Bader charges (15 atoms, 420 k-points): 42 s on 16 vCPUs (AMD EPYC)."]}}